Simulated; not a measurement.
{"formula": "Sr2CoRuSi2", "space_group": "P-4m2", "property": "magnetic ground state among collinear orders", "method": {"name": "r²SCAN+rVV10", "program": "dft", "known_error": "On metals with no moment on V to Ni or in an f shell in our tests, it told rightly whether a magnet has a net moment or is an antiferromagnet in 4 of 7, gave moments to 7 of 18 that have no magnetic order, and made weak magnets' moments several times too large. Its competing phases and elements may have used any of our builds. Put on one zero, their energies agreed within 0.13 meV per atom in nine of ten, but about one magnetic run in fifty ended in another state."}, "notes": ["The moments are spins alone, and a site's is that within a sphere whose radius is about 0.4 of its atom's shortest bond.", "The polarisation is averaged over about 0.1 eV.", "r²SCAN puts the magnetic metals Cr, Fe and Co too low in energy beside many of their compounds, so one that has been made can seem unstable, most of all where that element is among its competing phases.", "This is the lowest state found from two collinear starts."], "caution": "Some of these results are doubtful; see the notes after them.", "values": {"magnetic_order": "ferromagnetic", "kind_of_order_is_decided_in_this_method": false, "net_moment_μB_per_formula_unit": 0.52, "magnetisation_T": 0.043, "site_moments_μB": {"Sr": 0.05}, "spin_polarisation_at_fermi_level_percent": 16}, "structure": {"cell": {"a": 4.072, "c": 8.551}, "sites": [["Sr", "2g", 0, 0.5, 0.2996], ["Co", "1a", 0, 0, 0], ["Ru", "1b", 0.5, 0.5, 0], ["Si", "2g", 0, 0.5, 0.8715]], "relaxed_in": "r²SCAN+rVV10", "starting_structure": "a calculated one from the Open Quantum Materials Database"}, "ground_state": {"method": "r²SCAN+rVV10", "program": "dft", "energy_above_hull_meV_per_atom": 21}, "notes_on_the_results": {"notes": ["The magnetic order is undecided, since no order with opposed spins was tried. The values are for parallel spins. DFT often gives a metal weak moments that the real one lacks, so this one's may not be real."]}}